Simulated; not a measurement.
{"formula": "ZrTi2Al2", "space_group": "P4/mbm", "property": "Bader charges", "method": {"name": "r²SCAN, with Bader's analysis of the density", "program": "our DFT code", "known_error": "In our tests on over 100 crystals, our DFT code's and VASP's mean charges of an element differed by 0.01 e in the median, and by about 0.3 e at most, in perchlorates, where our DFT code's match a calculation with all the electrons."}, "notes": ["A Bader charge is not an oxidation state: in a salt it's usually smaller, and in an alloy it also counts how the atoms share the space.", "Our own script averages the atoms' charges, and gives any maximum of the density on a bond between two like atoms of a non-metal or metalloid to those atoms.", "Electrons between the atoms, as in an electride, count as an atom's unless the density has a maximum there.", "The remaining notes are on the crystal's structure and ground state.", "r²SCAN can give a metal moments that are too large, or that the real one lacks, and can choose the wrong order."], "values": {"mean_charges_e": {"Zr": 0.7, "Ti": 0.82, "Al": -1.17}, "mean_basin_volumes_Å3": {"Zr": 19.8, "Ti": 13.7, "Al": 21.4}}, "structure": {"cell": {"a": 7.496, "c": 3.207}, "sites": [["Zr", "2a", 0, 0, 0], ["Ti", "4h", 0.1751, 0.6751, 0.5], ["Al", "4g", 0.3783, 0.8783, 0]], "relaxed_in": "r²SCAN", "starting_structure": "a calculated one from the Alexandria database"}, "ground_state": {"method": "r²SCAN", "program": "our DFT code", "energy_above_hull_meV_per_atom": 60, "magnetic_order": "antiferromagnetic"}, "run_times": {"this_property": ["Our DFT code, r²SCAN single point with Bader charges (20 atoms, 250 k-points, spin-polarised): 35 s on 16 vCPUs (Intel Xeon)."]}}